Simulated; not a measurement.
{"formula": "As", "space_group": "Cmce", "property": "plasma frequency and Fermi velocity", "method": {"name": "r²SCAN+rVV10", "program": "The DFT code and BoltzTraP2 26.3.1", "known_error": "In our tests on 28 metals, its plasma frequencies missed the measured ones by 13% in the median and were mostly too high, most of all in the magnets Fe and FeSn, at 1.7 and 2.6 times the measured."}, "caution": "Some of these results are doubtful; see the notes after them.", "structure": {"cell": {"a": 3.653, "b": 11.129, "c": 4.632}, "sites": [["As", "8f", 0, 0.1073, 0.0699]], "relaxed_in": "r²SCAN+rVV10", "starting_structure": "a measured one from the Crystallography Open Database"}, "values": {"plasma_frequency_eV": null, "rms_fermi_velocity_1e5_m_per_s": null, "resistivity_times_mean_free_path_1e-16_ohm_m2": null}, "ground_state": {"method": "r²SCAN+rVV10", "program": "dft", "energy_above_hull_meV_per_atom": 0, "magnetic_order": "none"}, "notes_on_the_results": {"notes": ["BoltzTraP2 interpolated the bands from 13076 irreducible k-points. The sums over the Fermi surface are at 300 K, without spin–orbit coupling. The plasma frequency is Drude's, unscreened. All electrons are taken to have one mean free path λ, which isn't calculated. Correlations that make electrons heavier are left out. The figures below failed a check, so they are only a guide, and aren't given as values.", "The plasma frequency is 0.21 eV along c, 0.18 along b and 0.07 along a, with a root mean square of 0.16. The root-mean-square velocity is 2.77 × 10⁵ m/s.", "The resistivity times λ is 3200 × 10⁻¹⁶ Ω m² along c, 4900 along b and 24000 along a, with a harmonic mean of 5300. A product of over 999 isn't given as a value, since it is only rough, and the k-mesh's noise can make it far too low.", "With under 0.02 states per eV and atom at the Fermi level the sums are unsure, since the k-meshes may miss or misjudge such small pockets of carriers. The valence and conduction bands overlap by next to nothing, if at all, so the number of carriers depends strongly on the temperature.", "A plasma frequency under 0.2 eV may be mostly the k-mesh's noise.", "The remaining notes are on the crystal's structure and ground state.", "The ground state's bands, in r²SCAN+rVV10, touch or overlap only slightly, and that functional can close a real gap."]}, "run_times": {"this_property": ["r²SCAN+rVV10 single point with band energies, 6 runs (4 atoms, 480 k-points): from 9 s to 23 s (both of those: bands at 320 k-points) on 4 vCPUs, summing to 81 s.", "r²SCAN+rVV10 single point with band energies, 9 runs (4 atoms, 480 k-points): from 6 s (bands at 362 k-points) to 34 s (bands at 3,276 k-points) on 16 vCPUs (AMD EPYC), summing to 3.2 min.", "BoltzTraP2, band interpolation and Boltzmann transport, 4 runs (4 atoms, 2 bands): from 3 s (136 irreducible k-points) to 26 s (2,410 irreducible k-points) on 4 vCPUs, summing to 36 s.", "BoltzTraP2, band interpolation and Boltzmann transport, 2 runs (4 atoms, 2 bands): 2.4 min (6,552 irreducible k-points) and 15 min (13,076 irreducible k-points) on 32 vCPUs.", "Together these used 10 vCPU-hours."]}}